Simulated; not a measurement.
{"formula": "Na2SrCeBr8", "space_group": "P2/m", "property": "band gap", "method": {"name": "HSE06, without phonons or spin–orbit coupling, but for the values that name the coupling", "program": "dft", "known_error": "In our three tests on gaps that end in an empty f level, HSE06 without spin–orbit coupling lay 0 to 1.1 eV above the measured optical gap."}, "notes": ["The change that spin–orbit coupling makes to the gap is from HSE06 made self-consistent with it.", "Coordinates of k are in the reciprocal axes of the conventional cell.", "The remaining notes are on the crystal's structure and ground state.", "r²SCAN leaves the 4f electron of trivalent Ce at the Fermi level, which can make an insulator a metal. A partly filled 4f shell has several states in r²SCAN, and a calculation can end in one that is up to 0.1 eV per atom above the lowest."], "caution": "The crystal's structure or ground state is in some doubt; see the notes after the results.", "structure": {"cell": {"a": 6.575, "b": 8.861, "c": 6.92, "beta": 91.61}, "sites": [["Na", "2i", 0, 0.24, 0], ["Sr", "1g", 0.5, 0, 0.5], ["Ce", "1h", 0.5, 0.5, 0.5], ["Br", "2m", 0.2384, 0, 0.1526], ["Br", "2n", 0.2518, 0.5, 0.1688], ["Br", "4o", 0.2568, 0.273, 0.6531]], "relaxed_in": "r²SCAN+rVV10", "starting_structure": "a calculated one from the Alexandria database"}, "values": {"band_gap_eV": 1.71, "gap_type": "direct", "valence_top_at": "zone-boundary point k = (0, 0.5, 0)", "conduction_bottom_at": "zone-boundary point k = (0, 0.5, 0)", "least_direct_gap_eV": 1.71, "band_gap_with_spin_orbit_eV": 1.51, "least_direct_gap_with_spin_orbit_eV": 1.51}, "ground_state": {"method": "r²SCAN+rVV10", "program": "dft", "energy_above_hull_meV_per_atom": 54, "band_gap_eV": 0.61, "magnetic_order": "none"}, "notes_on_the_results": {"notes": ["The valence bands are as high at Γ, to within 0.01 eV.", "The conduction bands are as low at the zone-boundary point k = (0.5, 0, 0), to within 0.01 eV.", "The remaining notes are on the crystal's structure and ground state.", "Its Ce comes out tetravalent, with no moment, which is doubtful in a compound without N, O, F or Cl: in our tests Ce was trivalent in all 30 such compounds that had a gap and a measured structure, though most of their formulas ask for that. So the real crystal, if it exists, may have moments on Ce, and then a narrower gap or none, whatever the method's usual error."]}, "run_times": {"this_property": ["HSE06 single point with band energies (12 atoms, 45 k-points, bands at 9 k-points): 4.1 min on 32 vCPUs (Intel Xeon).", "HSE06 single point with band energies (12 atoms, 12 k-points, bands at 8 k-points): 3.0 min on 16 vCPUs (Intel Xeon).", "r²SCAN+SOC single point with band energies (12 atoms, 36 k-points, with a search for the band edges over many further k-points): 24 s on 16 vCPUs (Intel Xeon).", "HSE06+SOC single point with band energies (12 atoms, 12 k-points, bands at 2 k-points): 15 min on 16 vCPUs (Intel Xeon).", "r²SCAN single point, 2 runs (12 atoms): 14 s (24 k-points) and 32 s (96 k-points) on 4 vCPUs (Intel Xeon).", "r²SCAN single point with band energies, 2 runs (12 atoms, 60 k-points): 13 s (bands at 54 k-points) and 20 s (bands at 124 k-points) on 16 vCPUs (Intel Xeon).", "Together these used 7.3 vCPU-hours."]}}